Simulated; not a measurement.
{"formula": "Ba9Ca3La4Fe8O30", "space_group": "P1", "property": "orbital make-up of the electronic states", "method": {"name": "r²SCAN+U (U = 2.5 eV on Fe), with Löwdin's projections of the states", "program": "our DFT code", "known_error": "In our tests on eleven compounds of Cr to Ni, VASP's U, which acts on other orbitals than our DFT code's, gave the d states 1 to 9 points more of the valence edge, in one made the lowest empty state another band's, and moved the d states' centre up by up to 0.4 eV and the anion's p down by up to 0.6 in the five where those were compared, while another choice of orbitals often changes a share by 10 to 60% of itself."}, "notes": ["Our DFT code projects the states on free atoms' orbitals, made orthogonal by Löwdin's method, and our own script averages over energy, so counts and shares are approximate.", "A shell's centre is the mean energy of the middle 80% of its filled states, over all its element's atoms, and its marks are the means around their 10% and 90% points. Its count includes its share of the bonds, so a formally empty shell has one too.", "What a shell has below the lowest energy that is counted, as in the 2s bands of N, O and F, is left out, so its count can be short.", "Energies are from the valence-band top, and states are counted down to −12 eV, or −17 for Ba 5p. A shell may have gaps between its marks, so its centre is a mean and needn't be a level. Weight in a distant band can pull a mark far out, and the centre too.", "The U lowers the filled states of the shell that it acts on and raises the empty ones, so these figures depend on its size.", "The shares of the highest filled and the lowest empty state are means over any states that are degenerate with them. Those within 0.3 eV can differ, since a flatter band nearby can outweigh that state.", "The rest of the states lies in shells that aren't named, such as most elements' outer s, or in no orbital, as between the atoms. Most metals' empty p shells aren't projected on, so their neighbours' counts and shares take in part of that weight.", "The empty d shells of Ba and Ca are projected on for the shares, and not for the counts.", "The d shells of Ba, Ca and La are wide enough to take in part of the neighbours' states, so their weight in the filled states can be too high.", "The f shell of La is empty in the free atom, so its count is mixed in from other states, and its weight in the filled states depends much on the projection.", "These states are calculated without spin–orbit coupling, which would split Ba 5p.", "The remaining notes are on the crystal's structure and ground state.", "In our tests on oxides, the gap in r²SCAN with a U missed measured ones by 0.5 eV on average, and was about as often too wide as too narrow.", "r²SCAN+U can choose the wrong magnetic order, or give one to a crystal that really has none."], "caution": "The crystal's structure or ground state is in some doubt; see the notes after the results.", "values": {"filled_shells": {"Ba 5p": {"electrons_per_atom": 5.9, "centre_eV": -11.27, "lower_mark_eV": -11.7, "upper_mark_eV": -10.5}, "La 5d": {"electrons_per_atom": 1.3, "centre_eV": -2.8, "lower_mark_eV": -5.5, "upper_mark_eV": -1.3}, "La 4f": {"electrons_per_atom": 0.2, "centre_eV": -1.85, "lower_mark_eV": -3.7, "upper_mark_eV": -0.6}, "Fe 3d": {"electrons_per_atom": 5.8, "centre_eV": -5.02, "lower_mark_eV": -6.1, "upper_mark_eV": -1.2}, "O 2p": {"electrons_per_atom": 5.2, "centre_eV": -2.06, "lower_mark_eV": -4.2, "upper_mark_eV": -0.6}}, "shares_within_0.3_eV_of_the_valence_band_top_percent": {"O 2p": 76, "Fe 3d": 16, "La 5d": 1, "Ba 5d": 1, "Ca 3d": 1, "La 4f": 1, "the rest": 4}, "shares_within_0.3_eV_of_the_conduction_band_bottom_percent": {"Fe 3d": 79, "O 2p": 10, "La 5d": 3, "Ba 5d": 3, "La 4f": 1, "Ca 3d": 1, "the rest": 3}, "shares_of_the_highest_filled_state_percent": {"O 2p": 79, "Fe 3d": 15, "La 5d": 1, "the rest": 4}, "shares_of_the_lowest_empty_state_percent": {"Fe 3d": 66, "La 5d": 11, "O 2p": 10, "Ba 5d": 5, "La 4f": 2, "Ca 3d": 1, "the rest": 5}, "other_spins_edge_below_the_valence_band_top_eV": 0.12, "other_spins_edge_above_the_conduction_band_bottom_eV": 0.17, "top_and_bottom_have_opposite_spins": true}, "structure": {"cell": {"a": 6.98, "b": 11.68, "c": 11.692, "alpha": 119.92, "beta": 90.1, "gamma": 89.92}, "sites": [["Ba", "1a", 0, 0, 0], ["Ba", "1a", 0.001, 0.5261, 0.5285], ["Ba", "1a", 0.3073, 0.845, 0.6868], ["Ba", "1a", 0.4798, 0.8412, 0.1767], ["Ba", "1a", 0.4815, 0.3434, 0.6849], ["Ba", "1a", 0.4835, 0.3402, 0.1737], ["Ba", "1a", 0.7995, 0.5031, 0.0075], ["Ba", "1a", 0.817, 0.1766, 0.3469], ["Ba", "1a", 0.9962, 0.0063, 0.524], ["Ca", "1a", 0.1677, 0.6554, 0.8689], ["Ca", "1a", 0.3134, 0.1764, 0.3479], ["Ca", "1a", 0.6604, 0.1353, 0.8276], ["La", "1a", 0.1553, 0.2203, 0.8696], ["La", "1a", 0.1546, 0.6538, 0.3022], ["La", "1a", 0.6572, 0.6977, 0.8265], ["La", "1a", 0.655, 0.6983, 0.3921], ["Fe", "1a", 0.3451, 0.5109, 0.0103], ["Fe", "1a", 0.4817, 0.5277, 0.5247], ["Fe", "1a", 0.4856, 0.0011, 0.5274], ["Fe", "1a", 0.4865, 0.9999, 0.9927], ["Fe", "1a", 0.8463, 0.8478, 0.6853], ["Fe", "1a", 0.986, 0.3491, 0.172], ["Fe", "1a", 0.9885, 0.353, 0.6994], ["Fe", "1a", 0.9889, 0.8248, 0.1696], ["O", "1a", -0.0017, 0.0073, 0.7634], ["O", "1a", 0.108, 0.2674, 0.2534], ["O", "1a", 0.1071, 0.2693, 0.5347], ["O", "1a", 0.1105, 0.9882, 0.2537], ["O", "1a", 0.1573, 0.4252, 0.1003], ["O", "1a", 0.1586, 0.4301, 0.8467], ["O", "1a", 0.1588, 0.678, 0.0951], ["O", "1a", 0.3408, 0.1099, 0.6758], ["O", "1a", 0.3436, 0.1093, 0.9513], ["O", "1a", 0.3459, 0.5741, 0.6787], ["O", "1a", 0.3483, 0.5731, 0.4134], ["O", "1a", 0.3509, 0.845, 0.4152], ["O", "1a", 0.3504, 0.8451, 0.9477], ["O", "1a", 0.4854, 0.343, 0.9303], ["O", "1a", 0.487, 0.5938, 0.1811], ["O", "1a", 0.4952, 0.593, 0.9317], ["O", "1a", 0.5517, 0.0879, 0.1694], ["O", "1a", 0.5574, 0.0861, 0.4372], ["O", "1a", 0.5501, 0.3522, 0.4355], ["O", "1a", 0.6635, 0.6698, 0.5936], ["O", "1a", 0.665, 0.9302, 0.8497], ["O", "1a", 0.6657, 0.9298, 0.5978], ["O", "1a", 0.8366, 0.4974, 0.7303], ["O", "1a", 0.8352, 0.7969, 0.0277], ["O", "1a", 0.846, 0.2373, 0.0208], ["O", "1a", 0.8485, 0.5024, 0.2876], ["O", "1a", 0.8519, 0.239, 0.7394], ["O", "1a", 0.8538, 0.7873, 0.2868], ["O", "1a", 0.9876, 0.7592, 0.7656], ["O", "1a", 0.9898, 0.7599, 0.5153]], "relaxed_in": "r²SCAN+U (U = 2.5 eV on Fe)", "starting_structure": "a calculated one from the Materials Project"}, "ground_state": {"method": "r²SCAN+U", "program": "our DFT code", "energy_above_hull_meV_per_atom": 0, "magnetic_order": "ferrimagnetic", "kind_of_order_is_decided_in_this_method": false}, "notes_on_the_results": {"notes": ["The highest energy at which Ba 5p holds most of the states is −10.81 eV, and the next band begins 4.50 eV above that.", "The remaining notes are on the crystal's structure and ground state.", "The magnetic order is undecided, since the lowest states are too close to rank with confidence.", "The gap depends on the order: in r²SCAN+U and on the same k-points, another state, with opposed spins and no net moment, has a gap that is 0.05 eV wider."]}, "run_times": {"this_property": ["Our DFT code, r²SCAN+U single point with density of states, 2 runs (54 atoms, 36 k-points, 288-point k-mesh for the density of states, spin-polarised): 51 to 53 min each on 16 vCPUs (Intel Xeon).", "Of these, the runs added for the analysis of the shells (methods run: r²SCAN+U) used 14 vCPU-hours.", "Of these, the runs added for the analysis of the band edges (methods run: r²SCAN+U) used 14 vCPU-hours.", "A calculation may also rest on runs that weren't added for it."]}}